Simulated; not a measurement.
{"formula": "Sc4Fe2In5", "space_group": "P2/m", "property": "Bader charges", "method": {"name": "r²SCAN, with Bader's analysis of the density", "program": "our DFT code", "known_error": "In our tests on over 100 crystals, our DFT code's and VASP's mean charges of an element differed by 0.01 e in the median, and by about 0.3 e at most, in perchlorates, where our DFT code's match a calculation with all the electrons."}, "notes": ["Sites are numbered by element in the order of the structure's list, and are given only where an element's atoms differ by 0.05 e or more.", "A Bader charge is not an oxidation state: in a salt it's usually smaller, and in an alloy it also counts how the atoms share the space.", "Our own script averages the atoms' charges, and gives any maximum of the density on a bond between two like atoms of a non-metal or metalloid to those atoms.", "Electrons between the atoms, as in an electride, count as an atom's unless the density has a maximum there.", "The remaining notes are on the crystal's structure and ground state.", "r²SCAN puts the magnetic metals Cr, Fe and Co too low in energy beside many of their compounds, so one that has been made can seem unstable, most of all where that element is among its competing phases.", "r²SCAN can give a metal moments that are too large, or that the real one lacks, and can choose the wrong order."], "values": {"mean_charges_e": {"Sc": 1.41, "Fe": -1.14, "In": -0.67}, "charges_of_unlike_sites_e": {"In1": -0.57, "In2": -0.69, "In3": -0.7}, "mean_basin_volumes_Å3": {"Sc": 12.3, "Fe": 19.7, "In": 28.1}}, "structure": {"cell": {"a": 7.489, "b": 3.344, "c": 9.193, "beta": 95.83}, "sites": [["Sc", "2m", 0.2814, 0, 0.5641], ["Sc", "2m", 0.3196, 0, 0.1567], ["Fe", "2n", 0.4342, 0.5, 0.3805], ["In", "1b", 0, 0.5, 0], ["In", "2n", 0.0506, 0.5, 0.3297], ["In", "2n", 0.3416, 0.5, 0.8555]], "relaxed_in": "r²SCAN", "starting_structure": "a calculated one from the Open Quantum Materials Database"}, "ground_state": {"method": "r²SCAN", "program": "our DFT code", "energy_above_hull_meV_per_atom": 90, "magnetic_order": "ferromagnetic"}, "run_times": {"this_property": ["Our DFT code, r²SCAN single point with Bader charges (11 atoms, 432 k-points, spin-polarised): 1.9 min on 16 vCPUs (AMD EPYC)."]}}